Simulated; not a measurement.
{"formula": "TlRuO4Cl", "space_group": "C2/m", "property": "orbital make-up of the electronic states", "method": {"name": "r²SCAN+rVV10, with Löwdin's projections of the states", "program": "our DFT code", "known_error": "In our tests on 61 crystals, our DFT code and VASP agreed within 0.05 eV on a centre and 1 point on a share nine times in ten, but another choice of orbitals often changes a share by 10 to 60% of itself, and typically moves a centre by 0.1 eV, or by 0.3 for an early metal's d and 0.7 for a metal's p."}, "notes": ["Our DFT code projects the states on free atoms' orbitals, made orthogonal by Löwdin's method, and our own script averages over energy, so counts and shares are approximate.", "A shell's centre is the mean energy of the middle 80% of its filled states, over all its element's atoms, and its marks are the means around their 10% and 90% points. Its count includes its share of the bonds, so a formally empty shell has one too.", "What a shell has below the lowest energy that is counted, as in the 2s bands of N, O and F, is left out, so its count can be short.", "Energies are from the valence-band top, and states are counted down to −12 eV, or −17 for Tl 6s. A shell may have gaps between its marks, so its centre is a mean and needn't be a level. Weight in a distant band can pull a mark far out, and the centre too.", "The shares of the highest filled and the lowest empty state are means over any states that are degenerate with them. Those within 0.3 eV can differ, since a flatter band nearby can outweigh that state.", "The rest of the states lies in shells that aren't named, such as most elements' outer s, or in no orbital, as between the atoms. Most metals' empty p shells aren't projected on, so their neighbours' counts and shares take in part of that weight.", "These states are calculated without spin–orbit coupling, which would split Tl 6p."], "caution": "The crystal's structure or ground state is in some doubt; see the notes after the results.", "values": {"filled_shells": {"Tl 6s": {"electrons_per_atom": 1.2, "centre_eV": -4.32, "lower_mark_eV": -7.5, "upper_mark_eV": -0.3}, "Tl 6p": {"electrons_per_atom": 0.7, "centre_eV": -3.98, "lower_mark_eV": -6.8, "upper_mark_eV": -1.3}, "Ru 4d": {"electrons_per_atom": 5.3, "centre_eV": -5.88, "lower_mark_eV": -7.0, "upper_mark_eV": -1.4}, "Cl 3p": {"electrons_per_atom": 5.4, "centre_eV": -2.26, "lower_mark_eV": -4.3, "upper_mark_eV": -1.2}, "O 2p": {"electrons_per_atom": 4.6, "centre_eV": -3.8, "lower_mark_eV": -6.7, "upper_mark_eV": -1.9}}, "shares_within_0.3_eV_of_the_valence_band_top_percent": {"Ru 4d": 34, "O 2p": 27, "Tl 6s": 15, "Cl 3p": 14, "Tl 6p": 3, "the rest": 7}, "shares_within_0.3_eV_of_the_conduction_band_bottom_percent": {"O 2p": 52, "Ru 4d": 39, "Tl 6s": 2, "Cl 3p": 2, "Tl 6p": 1, "the rest": 3}, "shares_of_the_highest_filled_state_percent": {"Ru 4d": 35, "O 2p": 27, "Tl 6s": 14, "Cl 3p": 13, "Tl 6p": 4, "the rest": 8}, "shares_of_the_lowest_empty_state_percent": {"O 2p": 54, "Ru 4d": 41, "Cl 3p": 1, "the rest": 4}}, "structure": {"cell": {"a": 11.171, "b": 7.229, "c": 6.692, "beta": 102.27}, "sites": [["Tl", "4i", 0.1847, 0, 0.0425], ["Ru", "4i", 0.3633, 0, 0.7088], ["Cl", "4i", 0.0234, 0, 0.2666], ["O", "4i", 0.2985, 0, 0.4567], ["O", "4i", 0.4833, 0, 0.2112], ["O", "8j", 0.2056, 0.3282, 0.1616]], "relaxed_in": "r²SCAN+rVV10", "starting_structure": "a calculated one from the Alexandria database"}, "ground_state": {"method": "r²SCAN+rVV10", "program": "our DFT code", "energy_above_hull_meV_per_atom": 141, "magnetic_order": "none"}, "notes_on_the_results": {"notes": ["The remaining notes are on the crystal's structure and ground state.", "At its size, the gap in r²SCAN+rVV10 is typically 20 to 40% too narrow, by our tests, and can be under half the real one."]}, "run_times": {"this_property": ["Our DFT code, r²SCAN+rVV10 single point with density of states (14 atoms, 5×5×5 k-mesh, 9×9×9 k-mesh for the density of states): 44 s on 16 vCPUs (Intel Xeon)."]}}